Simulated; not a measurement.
{"formula": "Rb2SnO2S", "space_group": "Cmcm", "property": "effective masses", "method": {"name": "r²SCAN without spin–orbit coupling or phonons, as the bare bands' conductivity masses, averaged over each edge's carriers at 300 K", "program": "The DFT code and BoltzTraP2 26.3.1", "known_error": "In our tests against HSE06 with spin–orbit coupling, r²SCAN's mean masses were 8% off for the electrons of 12 semiconductors and 13% off for the holes of nine, which were mostly too light."}, "notes": ["A carrier's mass is the harmonic mean over directions.", "The distance to the next band is the least at one k-point, among the states within 0.1 eV of the edge.", "Values are capped at 50 mₑ. A heavier mass is only rough, and the interpolation's noise can make it far too light.", "The remaining notes are on the crystal's structure and ground state.", "The gap in r²SCAN is typically 20 to 30% too narrow, by our tests."], "structure": {"cell": {"a": 10.778, "b": 8.591, "c": 5.841}, "sites": [["Rb", "8g", 0.1762, 0.1664, 0.25], ["Sn", "4c", 0, 0.5665, 0.25], ["O", "8e", 0.3756, 0, 0], ["S", "4c", 0, 0.8427, 0.25]], "relaxed_in": "r²SCAN", "starting_structure": "a calculated one, made by putting other elements into a structure from the Materials Project or the Crystallography Open Database and relaxing it with the learned potential PET-OMat"}, "values": {"electron_mass_mₑ": 0.4, "electron_masses_by_direction_mₑ": {"along c": 0.32, "along b": 0.41, "along a": 0.49}, "electron_density_of_states_mass_mₑ": 0.39, "effective_density_of_conduction_states_at_300_K_per_cm3": 6.2e+18, "conduction_bottom_at": "Γ", "distance_to_the_next_conduction_band_eV": 2.28, "hole_mass_mₑ": 2.5, "hole_masses_by_direction_mₑ": {"along c": 1.6, "along b": 1.9, "along a": "over 50"}, "hole_density_of_states_mass_mₑ": 3.6, "effective_density_of_valence_states_at_300_K_per_cm3": 1.7e+20, "valence_top_at": "Γ", "distance_to_the_next_valence_band_eV": 0.26}, "ground_state": {"method": "r²SCAN", "program": "dft", "energy_above_hull_meV_per_atom": 0, "magnetic_order": "none"}, "notes_on_the_results": {"notes": ["Holes, whose edge lies at Γ: 1.57 mₑ along c, 1.87 along b and 52 along a, with a harmonic mean of 2.52. Their density-of-states mass, with all bands and valleys, is 3.64 mₑ. At the edge's own wavevector, the next band lies 0.37 eV lower. Among the states within 0.1 eV of the edge, that vertical distance falls to about 0.26 eV."]}, "run_times": {"this_property": ["r²SCAN single point with band energies, 2 runs (12 atoms, 36 k-points): 12 s (bands at 44 k-points) and 15 s (bands at 59 k-points) on 4 vCPUs.", "r²SCAN single point with band energies, 4 runs (12 atoms, 36 k-points): from 7 s (bands at 231 k-points) to 19 s (bands at 320 k-points) on 16 vCPUs, summing to 47 s.", "BoltzTraP2, band interpolation and Boltzmann transport (12 atoms, 5 bands, 499 irreducible k-points): 14 s on 4 vCPUs (Intel Xeon).", "Together these used 15 vCPU-minutes."]}}